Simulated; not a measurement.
{"formula": "MgHf3Mn2", "space_group": "P4/mmm", "property": "optical response and colour of a metal", "method": {"name": "r²SCAN", "program": "dft", "known_error": "In our tests on 21 metals, its reflectance near 633 nm missed the measured one by 4 percentage points in the median, but by 19 to 28 in copper, TiN and AuAl₂, and in an earlier test by 38 in VN."}, "notes": ["The spectrum is that of independent particles, without local fields or spin–orbit coupling. The free electrons' damping isn't calculated, but taken as 0.1 eV. The transitions between bands are smeared by 0.1 eV, and their lifetimes, which would smooth peaks and dips, are left out.", "A reflectance is a flat surface's at normal incidence, and the colour is that of its mirror reflection in daylight. They and ε are means over polarisations. The film is free-standing and has that mean ε, and the sunlight is AM1.5G. The sphere is far smaller than the wavelength, and a value for a range is a mean over photon energy. The dip is the lowest clear local minimum from 390 to 750 nm, and its place is only rough.", "The lowest plasmon is taken as the first energy at which ε₁ rises through zero with an ε₂ under 2, or under 5 if that zero is sharp. The strongest peak of energy loss can lie far higher. Over 8 eV ε₁ often grazes zero, so the plasmon can be many eV wide, and another zero could have counted. Its energy hasn't been tested against measurement."], "structure": {"cell": {"a": 3.176, "c": 10.68}, "sites": [["Mg", "1a", 0, 0, 0], ["Hf", "1d", 0.5, 0.5, 0.5], ["Hf", "2h", 0.5, 0.5, 0.2146], ["Mn", "2g", 0, 0, 0.3447]], "relaxed_in": "r²SCAN", "starting_structure": "a guess, made by putting other elements into a known structure and scaling its cell"}, "values": {"unscreened_plasma_energy_of_free_electrons_eV": 2.2, "least_unscreened_plasma_energy_over_polarisations_eV": 2.03, "polarisation_of_plasmon_and_onset": "across c", "lowest_plasmon_eV": 15.83, "interband_onset_eV": null, "reflectance_percent": {"450 nm": 52, "550 nm": 54, "633 nm": 55, "650 nm": 55}, "permittivity_at_633_nm": {"ε1": 9.9, "ε2": 29}, "dip_in_reflectance": {"wavelength_nm": 480, "reflectance_percent": 51}, "interband_ε2": {"0.5 eV": 50, "0.75 eV": 46, "1 eV": 29, "1.25 eV": 28, "1.5 eV": 23, "2 eV": 29, "3 eV": 23, "5 eV": 8.4}, "colour_CIELAB": {"L*": 79, "a*": 2, "b*": 2, "C*": 3}, "sunlight_absorbed_by_an_opaque_piece_percent": 45, "daylight_through_a_10_nm_film_percent": 18, "width_of_hyperbolic_range_eV": 0.0, "absorption_of_a_small_sphere_in_water_um2_per_um3": {"400 to 700 nm": 9.9, "700 to 1350 nm": 4.0}, "mean_interband_ε2_from_800_to_2500_nm": 36}, "ground_state": {"method": "r²SCAN", "program": "dft", "energy_above_hull_meV_per_atom": 127, "magnetic_order": "none"}, "notes_on_the_results": {"notes": ["The free electrons' plasma energy is 2.20 eV (2.3 across c and 2.0 along c). The plasmon is given for light polarised across c, where the crystal conducts best. That polarisation's ε₁ first rises through zero at 0.26 eV, but with an ε₂ of 40 that is too damped to count as a plasmon. The lowest zero that is sharp, or has little loss, is the plasmon at 15.83 eV.", "Up to 8 eV, the mean ε₂ of the transitions between bands has a local peak of 62 at 0.6 eV. For light polarised across c, the ε₂ of the transitions between bands is already over 1 at 0.3 eV, the lowest energy that is looked at, so no onset is given. A clear window, in which it stays under 1 just above the plasmon, is looked for only where the plasmon lies under 5 eV.", "At 633 nm, depending on the polarisation, it reflects 54% across c and 58% along c, a contrast of 4 points.", "The absorption of a small sphere of it in water has no strong, clear peak between 0.5 and 5 eV, but rises to 62 μm² per μm³ by 5 eV. The sphere's plasmon needs ε₁ near −3.5 and a small ε₂.", "From 2.08 eV to 2.16 eV, ε₁ is negative for one polarisation and positive for another. But to count as hyperbolic it has to be larger in size than ε₂ in both, and no such range is 0.05 eV wide. Within that stretch it comes nearest at 2.12 eV, where ε is 7.6 + 28i across c and −0.78 + 24i along c."]}, "run_times": {"this_property": ["r²SCAN single point with independent-particle optics (6 atoms, 588 k-points, 147-point k-mesh for the optics, 118 bands, k·p interpolation between the k-points): 60 s on 4 vCPUs (AMD EPYC)."]}}